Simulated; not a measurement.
{"step": "ZrCp2Cl2* + AlCl3* → ZrCp2Cl* + AlCl4*", "abbreviations": {"Cp": "cyclopentadienyl, C5H5"}, "face": "D0₂₃-ZrAl₃(110)", "about": "Part of a network of reactions for the thermal atomic layer deposition of ZrAl3 on itself. The slab was cut from the crystal at rev-vdW-DF2's lattice (a = 4.007, c = 17.296 Å), and is 8.6 Å thick, with its lowest 57% of atoms held and Al outermost. In rev-vdW-DF2 it had the lowest surface energy of 26 endings of 5 low-index faces that aren't polar, each in its smallest cell, at chemical potentials midway between those of the film's equilibria with its two neighbouring solids. In rev-vdW-DF2's tests of this slab with Cl, CO and an adatom, a finer k-mesh than the energies' moved an energy of adsorption by up to 0.03 eV (1.9%), a wider cell (where the site was the same) by 0.01 eV (0.7%), and more held layers by 0.05 eV (3.6%), where the percentages are of those energies' mean size. The film is taken to be this form of the crystal, though it may grow in another, or be amorphous.", "method": "Plane-wave PAW DFT in our DFT code. rev-vdW-DF2 made the structures and vibrations, from starts that learned potentials proposed, and r²SCAN+rVV10, optB88-vdW and RPBE are single points on those structures. optB88-vdW is close kin to rev-vdW-DF2, so their agreement shows little, and RPBE has no dispersion, so it binds large fragments too weakly. A star marks what is adsorbed. Each fragment is alone in its cell on a clean face, where a film that grows is crowded and rough. Energies are electronic, with no zero-point energy unless they say so. The slab is Al110Zr30, with its lowest 80 atoms held, in a cell of 2.45 nm² by 30 Å, with a dipole correction. Its k-mesh is 2×2 shifted for structures and 2×2 shifted for energies, which are extrapolated from a Gaussian smearing of 0.2 eV. Each energy had a search for lower electronic states. rev-vdW-DF2's also tested for a magnet, and the other methods have spin only where it found one. Wavenumbers are with the slab held still, so by the reduced mass the stretch of a bond to one of its atoms is too low, by up to about half where that atom is much the lighter. Reactants and products are each at their lowest found, and apart, from runs that aren't among those timed here. For a metal complex that any cycle doses, a whole silane, H2, O2, O3 and N2O, that is only among the forms in which it lands from the gas. Atoms count as bonded within 1.22 times the sum of their covalent radii plus 0.1 Å, and hollows of different stacking aren't told apart.", "search": "The learned potential PET-MAD began 36 scans and 80 guesses with the bonds half made, and refined the lowest, which it also tried at 24 other places. Another learned potential climbed from 32 copies of the lowest tops. DFT tried 2 of the lowest paths, and a lower one may exist. Moves between sites and conformers are taken to be faster than the step. One calculator jumped between all these structures, which is the likely cause of any warning on its trajectory's energy.", "known_errors": ["Against 15 barriers of small molecules on Ru, Rh, Ir and NiAl, derived from measurements (three are those of functionals that match molecular beams, one of them RPBE), the mean absolute error was 0.41 eV (46% of the mean size) in rev-vdW-DF2, 0.50 (55%) in r²SCAN+rVV10, 0.35 (39%) in optB88-vdW and 0.16 (18%) in RPBE. On average rev-vdW-DF2 put the 7 from the gas 0.56 eV (77%) too low, the 5 splittings on the surface 0.29 eV (31%) too low and the 3 recombinations 0.28 eV (22%) too high. In rev-vdW-DF2, 29 differences between them of over 0.2 eV (0.87 on average) were 58% off, and 86% had the right sign. So rev-vdW-DF2 missed our pass mark (0.2 eV and 25%, with differences under 50% off and 85% right in sign). RPBE met it. Trends between faces are barely tested. No measured case had a halogen, a precursor or a large ligand, or was on Mo or a silicide.", "In all 26 whole reactions that were checked against tabulated enthalpies (of metal halides, carbonyls and RuO₄), all four methods put the way from the gaseous precursor to the film too far uphill, by a mean 1.6 to 1.9 eV a molecule (47% to 57% of the mean size). Their spread doesn't show this error, and how it's shared among the steps is unknown.", "A random 162 steps were searched again on PET-MAD alone, about three times as hard and from another seed. In rev-vdW-DF2 its top was over 0.1 eV lower (about 14% of a typical barrier) in 24, and that much higher in 11. Only 10 of the lower ones were converged saddles that lead to the products, and those were at most 0.5 eV lower.", "As a test of the program alone, VASP made r²SCAN+rVV10 single points on the same structures for 1099 steps of smaller fragments without spin. Its barriers differed from our DFT code's by a mean 0.004 eV (0.6% of their mean size), and by at most 0.03."], "outcome": "On the lowest proposed path DFT couldn't converge this step's saddle, so the barrier is only an estimate, which may be too high or too low. The top is no stationary point: DFT relaxed it with its reacting coordinates held where PET-MAD's path was highest, and with springs on any other bond within the adsorbate that was about to part. Its distances from the slab were held too, as a first relaxation slid away from that point or was otherwise unsound. ", "reaction_energy_eV": {"rev-vdW-DF2": -0.11, "r²SCAN+rVV10": -0.02, "optB88-vdW": -0.07, "RPBE": 0.28, "range": "0.39 eV, 325% of their mean size (0.09 eV without RPBE)", "signs": "differ, but only by RPBE's"}, "in_rev-vdW-DF2": {"apart": {"ZrCp2Cl2*": "Cl to 1 Al (×2)", "AlCl3*": "Al to 4 Al and 1 Zr; Cl to 1 Al (×2)", "AlCl4*": "Al to 4 Al and 1 Zr; Cl to 1 Al (×4)", "ZrCp2Cl*": "Zr to 1 Al; Cl to 1 Al"}, "at_the_top": {"bonds_to_the_slab_Å": {"Cl22–Al(s)": [2.46], "Cl23–Al(s)": [2.23], "Al24–Zr(s)": [2.78], "Al24–Al(s)": [2.79, 2.92, 2.98, 3.14], "Cl25–Al(s)": [2.47], "Cl26–Al(s)": [2.38], "Cl27–Al(s)": [2.55]}, "own_bonds_Å": {"Zr1–C2": 2.5, "Zr1–C4": 2.49, "C2–C4": 1.42, "Zr1–C6": 2.49, "C4–C6": 1.42, "Zr1–C8": 2.48, "C6–C8": 1.42, "Zr1–C10": 2.48, "C2–C10": 1.42, "C8–C10": 1.42, "Zr1–C12": 2.49, "Zr1–C14": 2.49, "C12–C14": 1.42, "Zr1–C16": 2.48, "C14–C16": 1.42, "Zr1–C18": 2.49, "C16–C18": 1.42, "Zr1–C20": 2.48, "C12–C20": 1.42, "C18–C20": 1.42, "Zr1–Cl22": 2.53, "Al24–Cl25": 2.31, "Al24–Cl26": 2.35, "Al24–Cl27": 2.29}, "bader_charge_e": -2.26, "bader_charges_e": {"Zr1": 1.73, "C2": -0.16, "C4": -0.16, "C6": -0.15, "C8": -0.16, "C10": -0.15, "C12": -0.15, "C14": -0.16, "C16": -0.16, "C18": -0.15, "C20": -0.15, "Cl22": -0.82, "Cl23": -0.84, "Al24": 1.22, "Cl25": -0.86, "Cl26": -0.87, "Cl27": -0.85}, "work_function_eV": {"clean": 4.21, "with_it": 3.84}, "d_band_centre_of_the_bonded_atoms_when_clean_eV": 1.24, "moment_of_the_cell_μB": 0.79, "largest_move_of_a_slab_atom_Å": 0.16, "wavenumbers_cm-1": "16i 29 36 41 43 46 55 60 66 71 84 90 93 116 120 126 134 149 150 166 173 204 236 261 270 272 298 299 324 333 337 352 366 594 596 600 602 780 782 785 787 796 810 826 827 829 831 876 881 881 888 995 997 1001 1003 1041 1046 1047 1055 1117 1117 1239 1241 1347 1350 1357 1362 1414 1416 1419 1422 3110 3114 3130 3133 3137 3139 3143 3145 3153 3157"}}, "notes": ["ZrCp2Cl2* is taken as it lands from the gas, with no full bond from its Zr to the slab. A form with one may be much lower, and may be the one in which it lands on another face.", "Whatever has over nine atoms other than H is in a wider cell than the rest. Each energy is taken against its own cell's clean slab.", "Past the top further bonds part, to give ZrCp2Cl* + AlCl3* + Cl*, so the path doesn't end at the equation's products, and any backward rate follows only from detailed balance."], "notes_on_the_results": {"doubts": ["The minimum just before the top, with the reactants side by side, lies 0.22 eV below them apart, so the barrier from there is that much higher."]}, "run_times": ["a search for a fragment's poses with the learned potential PET-MAD (163 atoms): 2,046 s on 16 vCPUs (AMD EPYC).", "a search for a step's saddles with the learned potential PET-MAD (167 atoms): 9,869 s on 16 vCPUs (Intel Xeon).", "rev-vdW-DF2 search for a saddle and its ends in our DFT code, with the learned potential PET-MAD choosing the steps, 3 runs (167 atoms): 1,379 to 15,590 s each on 16 vCPUs (AMD EPYC, Intel Xeon).", "rev-vdW-DF2 relaxation of a slab in our DFT code (140 atoms): 65 s on 16 vCPUs (AMD EPYC).", "rev-vdW-DF2 single point on a slab in our DFT code, with a search for lower electronic states, 3 runs (140 to 167 atoms): 97 to 773 s each on 16 vCPUs (AMD EPYC, Intel Xeon).", "r²SCAN+rVV10 single point on a slab in our DFT code, with a search for lower electronic states, 2 runs (140 to 167 atoms): 175 to 1,550 s each on 16 vCPUs (AMD EPYC, Intel Xeon).", "optB88-vdW single point on a slab in our DFT code, with a search for lower electronic states, 2 runs (140 to 167 atoms): 56 to 848 s each on 16 vCPUs (AMD EPYC, Intel Xeon).", "RPBE single point on a slab in our DFT code, with a search for lower electronic states, 2 runs (140 to 167 atoms): 41 to 351 s each on 16 vCPUs (AMD EPYC, Intel Xeon).", "searches for saddles and their ends with a learned potential, and not DFT (167 atoms): 54 s on one shared H100.", "rev-vdW-DF2 relaxation of a held top in our DFT code, with the learned potential PET-MAD choosing the steps (167 atoms): 549 s on 16 vCPUs (Intel Xeon).", "rev-vdW-DF2 force constants of an adsorbate by finite differences in our DFT code, 5 runs (167 atoms): 1,762 to 4,103 s each on 16 vCPUs (AMD EPYC, Intel Xeon)."]}